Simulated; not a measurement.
{"formula": "La2Au3Ga4Ge", "space_group": "P-4m2", "property": "orbital make-up of the electronic states", "method": {"name": "r²SCAN, with Löwdin's projections of the states", "program": "our DFT code", "known_error": "In our tests on 61 crystals, our DFT code and VASP agreed within 0.05 eV on a centre and 1 point on a share nine times in ten, but another choice of orbitals often changes a share by 10 to 60% of itself, and typically moves a centre by 0.1 eV, or by 0.3 for an early metal's d and 0.7 for a metal's p."}, "notes": ["Our DFT code projects the states on free atoms' orbitals, made orthogonal by Löwdin's method, and our own script averages over energy, so counts and shares are approximate.", "A shell's centre is the mean energy of the middle 80% of its filled states, over all its element's atoms, and its marks are the means around their 10% and 90% points. Its count includes its share of the bonds, so a formally empty shell has one too.", "Energies are from the Fermi level, and states are counted down to −12 eV, or −17 for La 5d, Ga 4s, Ga 4p, Ge 4s and Ge 4p. A shell may have gaps between its marks, so its centre is a mean and needn't be a level. Weight in a distant band can pull a mark far out, and the centre too.", "Densities of states are of both spins, and are converged to about 5%, except beside narrow peaks and in dips. Those at the Fermi level are averaged over about 0.1 eV, so beside a steep edge they take in its tail.", "The rest of the states lies in shells that aren't named, such as most elements' outer s, or in no orbital, as between the atoms. Most metals' empty p shells aren't projected on, so their neighbours' counts and shares take in part of that weight.", "The d shell of La is wide enough to take in part of the neighbours' states, so its weight in the filled states and at the Fermi level can be too high.", "The f shell of La is empty in the free atom, so its count is mixed in from other states, and its weight in the filled states and at the Fermi level depends much on the projection.", "These states are calculated without spin–orbit coupling, which would split Au 5d."], "values": {"filled_shells": {"La 5d": {"electrons_per_atom": 2.1, "centre_eV": -2.5, "lower_mark_eV": -7.3, "upper_mark_eV": -0.3}, "La 4f": {"electrons_per_atom": 0.2, "centre_eV": -1.88, "lower_mark_eV": -5.7, "upper_mark_eV": -0.2}, "Au 5d": {"electrons_per_atom": 9.5, "centre_eV": -5.3, "lower_mark_eV": -6.4, "upper_mark_eV": -4.0}, "Ga 4s": {"electrons_per_atom": 1.2, "centre_eV": -6.57, "lower_mark_eV": -9.6, "upper_mark_eV": -1.9}, "Ga 4p": {"electrons_per_atom": 2.2, "centre_eV": -3.29, "lower_mark_eV": -7.6, "upper_mark_eV": -0.6}, "Ge 4s": {"electrons_per_atom": 1.4, "centre_eV": -8.46, "lower_mark_eV": -10.9, "upper_mark_eV": -2.6}, "Ge 4p": {"electrons_per_atom": 2.7, "centre_eV": -3.67, "lower_mark_eV": -7.9, "upper_mark_eV": -0.9}}, "states_at_the_fermi_level_per_eV_per_atom": 0.36, "mean_states_per_eV_per_atom_in_ranges_from_the_fermi_level": {"−1.5 to 0 eV": 0.47, "−0.3 to 0 eV": 0.35, "0 to 0.3 eV": 0.36, "0 to 1.5 eV": 0.34}, "shares_at_the_fermi_level_percent": {"La 5d": 34, "Ga 4p": 33, "Au 5d": 7, "Ge 4p": 5, "La 4f": 5, "Ga 4s": 5, "Ge 4s": 2, "the rest": 9}, "states_at_the_fermi_level_per_eV_per_atom_of_its_element": {"La 5d": 0.63, "La 4f": 0.095, "Au 5d": 0.079, "Ga 4s": 0.044, "Ga 4p": 0.3, "Ge 4s": 0.069, "Ge 4p": 0.2}}, "structure": {"cell": {"a": 4.466, "c": 10.422}, "sites": [["La", "2g", 0, 0.5, 0.2491], ["Au", "1a", 0, 0, 0], ["Au", "2g", 0, 0.5, 0.6277], ["Ga", "1c", 0.5, 0.5, 0.5], ["Ga", "1d", 0, 0, 0.5], ["Ga", "2g", 0, 0.5, 0.868], ["Ge", "1b", 0.5, 0.5, 0]], "relaxed_in": "r²SCAN", "starting_structure": "a calculated one from the Alexandria database"}, "ground_state": {"method": "r²SCAN", "program": "our DFT code", "energy_above_hull_meV_per_atom": 12, "magnetic_order": "none"}, "notes_on_the_results": {"notes": ["Within 1.5 eV of the Fermi level the density of states, per eV and atom and averaged over about 0.1 eV, is highest (0.64) at the upper end of that range. Within 1.5 eV of the Fermi level it is lowest (0.23) at +0.80 eV."]}, "run_times": {"this_property": ["Our DFT code, r²SCAN single point with density of states (10 atoms, 256 k-points, 1,575-point k-mesh for the density of states): 33 s on 16 vCPUs (AMD EPYC)."]}}